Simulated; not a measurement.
{"formula": "Ba3SrGe2", "space_group": "Ibam", "property": "orbital make-up of the electronic states", "method": {"name": "r²SCAN, with Löwdin's projections of the states", "program": "our DFT code", "known_error": "In our tests on 61 crystals, our DFT code and VASP agreed within 0.05 eV on a centre and 1 point on a share nine times in ten, but another choice of orbitals often changes a share by 10 to 60% of itself, and typically moves a centre by 0.1 eV, or by 0.3 for an early metal's d and 0.7 for a metal's p."}, "notes": ["Our DFT code projects the states on free atoms' orbitals, made orthogonal by Löwdin's method, and our own script averages over energy, so counts and shares are approximate.", "A shell's centre is the mean energy of the middle 80% of its filled states, over all its element's atoms, and its marks are the means around their 10% and 90% points. Its count includes its share of the bonds, so a formally empty shell has one too.", "Energies are from the valence-band top, and states are counted down to −17 eV. A shell may have gaps between its marks, so its centre is a mean and needn't be a level. Weight in a distant band can pull a mark far out, and the centre too.", "The shares of the highest filled and the lowest empty state are means over any states that are degenerate with them. Those within 0.3 eV can differ, since a flatter band nearby can outweigh that state.", "The rest of the states lies in shells that aren't named, such as most elements' outer s, or in no orbital, as between the atoms. Most metals' empty p shells aren't projected on, so their neighbours' counts and shares take in part of that weight.", "The empty d shells of Ba and Sr are projected on for the shares, and not for the counts.", "The d shells of Ba and Sr are wide enough to take in part of the neighbours' states, so their weight in the filled states can be too high.", "These states are calculated without spin–orbit coupling, which would split Ba 5p."], "caution": "The crystal's structure or ground state is in some doubt; see the notes after the results.", "values": {"filled_shells": {"Ba 5p": {"electrons_per_atom": 6.0, "centre_eV": -14.29, "lower_mark_eV": -14.6, "upper_mark_eV": -13.9}, "Ge 4s": {"electrons_per_atom": 1.7, "centre_eV": -7.26, "lower_mark_eV": -7.5, "upper_mark_eV": -7.1}, "Ge 4p": {"electrons_per_atom": 4.3, "centre_eV": -1.05, "lower_mark_eV": -1.9, "upper_mark_eV": -0.6}}, "shares_within_0.3_eV_of_the_valence_band_top_percent": {"Ge 4p": 72, "Ba 5d": 20, "Sr 4d": 3, "the rest": 5}, "shares_within_0.3_eV_of_the_conduction_band_bottom_percent": {"Ba 5d": 81, "Ge 4p": 12, "Sr 4d": 4, "the rest": 3}, "shares_of_the_highest_filled_state_percent": {"Ge 4p": 80, "Ba 5d": 16, "the rest": 5}, "shares_of_the_lowest_empty_state_percent": {"Ba 5d": 91, "Sr 4d": 6, "the rest": 4}}, "structure": {"cell": {"a": 7.678, "b": 16.413, "c": 7.502}, "sites": [["Ba", "4a", 0, 0, 0.25], ["Ba", "8j", 0.2177, 0.311, 0], ["Sr", "4b", 0.5, 0, 0.25], ["Ge", "8j", 0.2341, 0.6165, 0]], "relaxed_in": "r²SCAN", "starting_structure": "a calculated one from the Alexandria database"}, "ground_state": {"method": "r²SCAN", "program": "our DFT code", "energy_above_hull_meV_per_atom": 54, "magnetic_order": "none"}, "notes_on_the_results": {"notes": ["The highest energy at which Ba 5p holds most of the states is −13.51 eV, and the next band begins 5.75 eV above that.", "The remaining notes are on the crystal's structure and ground state.", "In r²SCAN, a gap as narrow as this crystal's is often half the real one, or less."]}, "run_times": {"this_property": ["Our DFT code, r²SCAN single point with density of states, 2 runs (12 atoms, 5×5×5 k-mesh, 8×8×8 k-mesh for the density of states): 45 to 53 s each on 16 vCPUs (AMD EPYC).", "Of these, the runs added for the analysis of the shells (methods run: r²SCAN) used 14 vCPU-minutes.", "Of these, the runs added for the analysis of the band edges (methods run: r²SCAN) used 12 vCPU-minutes.", "A calculation may also rest on runs that weren't added for it."]}}